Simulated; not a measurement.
{"material": "A free film of rock salt (Fm-3m) ZnO with (110) faces, 10 layers of cations thick, in a 2×2 cell, at its crystal's own lattice, with 3 × (H2O taken up) on each face of the cell", "series": ["A free film of a compound in the phase rock salt (Fm-3m) with (110) faces, 10 layers of cations thick, in a 2×2 cell, at its crystal's own lattice, with 3 × (H2O taken up) on each face of the cell. What changes is the compound.", "A free film of rock salt (Fm-3m) ZnO with (110) faces, 10 layers of cations thick, in a 2×2 cell, at its crystal's own lattice, with n × (H2O taken up) on each face of the cell. What changes is the number n.", "A free film of rock salt (Fm-3m) ZnO with (110) faces, 10 layers of cations thick, in a 2×2 cell, at its crystal's own lattice, with both faces ended alike. What changes is the ending."], "method": "Plane-wave PAW DFT in VASP 6.6.1, with static nuclei and a 600 eV cutoff, on a neutral periodic film of Zn40O46H12 with 14 Å of vacuum and a dipole correction. It was cut from the crystal's r²SCAN+rVV10 structure (indexed on a cell of 4.259, 4.259 and 4.259 Å at 90.0°, 90.0° and 90.0°), with a face of 6.024 × 8.519 Å at 90.0°. Energies are on a 2×2 k-mesh that is shifted off Γ. Levels are on a 3×2 one with Γ, which can miss a band's edge, and so are HSE06's energies, as differences from r²SCAN+rVV10's. One-shot HSE06 is HSE06's energy and levels on r²SCAN+rVV10's orbitals, without self-consistency. There is no vibrational energy, substrate or electrode. The learned potential PET-MAD, with an electrostatic term of ours, relaxed 633 arrangements of a face on 1 cut of the crystal, with the inside held, and then 48 whole films. It also relaxed 4 starts made from the forms that like films take at another thickness or strain, in a smaller cell or in a like compound. With steps from PET-MAD, r²SCAN+rVV10 relaxed 5 structures, and this is the lowest that keeps the phase. The others ended +0.04, +0.05, +0.07 and +0.14 eV from it. No larger cell was searched, and no other phase unless this film or a like one fell into it. Its cations were cut only as they can be in the face's smallest cell. Every atom was free, with no symmetry. The other functionals' values are single points on that structure and on its crystal's. By our own marks, a film keeps its phase if at most a twentieth of its middle layers' bonds break, as few are new, and as vectors they lie within 0.35 Å of the crystal's on average. A bond that moves by over 1.2 Å counts as broken.", "known_errors": ["r²SCAN+rVV10's adsorption energies of water, with no vibrations, against 10 heats measured on oxides' powders: 39% off on average (our mark is 25%), and 10 are too large in size; the changes between them are 59% off (mark 50%), and 26 of 33 go the right way. This missed our marks.", "r²SCAN+rVV10's adsorption energies of water and ammonia, with no vibrations, against 6 from thermal desorption off single faces of TiO2 and MgO: 24% off on average (our mark is 25%), and 5 are too large in size; the changes between them are 40% off (mark 50%), and 6 of 6 go the right way. This met our marks.", "r²SCAN+rVV10's surface energies with water, against 7 measured on powders: 62% off on average (our mark is 25%), and 0 are too large in size; the changes between them are 92% off (mark 50%), and 13 of 17 go the right way. This missed our marks.", "The crystals' ionisation energies in HSE06, one-shot or self-consistent, against 9 from photoemission on oxides and GaN: 7% off on average (our mark is 10%), and 3 are too large in size; the changes between them are 71% off (mark 50%), and 24 of 27 go the right way. This missed our marks.", "A search with twice the effort, from another seed, found a lower form, by over 0.02 J/m², in 3 of 34 films with an ending or moved ions that keep their phase. The largest gain was 0.09 J/m², or 8% of their mean surface energy.", "The records give the forms so found, but a film with no such start may have missed as much.", "With hydrogen on the faces, the levels depend on which of several nearly tied arrangements is lowest. In 33 of our first 94 watered films with several forms, those within 0.1 eV of each other differed by over 0.5 eV in the vacuum's step, and by up to 1.9 eV, or 30% of an ionisation energy.", "In PBEsol, Quantum ESPRESSO's energies for each area differ from VASP's by 1.1% on average, in 82 of our bare films.", "On average over the 27 of our bare ZnO films that had both, one-shot HSE06 differs from self-consistent HSE06 by 0.4% in the energy for each area, +0.32 eV (+5.0%) in the ionisation energy and +0.09 eV (+3.4%) in the gap."], "thickness_at_the_crystal's_density_nm": 1.51, "r²SCAN+rVV10_phase": "Of the 144 bonds that its middle has as cut, it has broken 0, and it has made 0 new. As vectors they lie 0.03 Å from the crystal's. The coordination there is 6.0. So it keeps its phase.", "energies": {"about": "The film's energy over that of its crystal and the gases, for the area of its two faces, so it's their mean. The cell takes up 6 H2O, as free molecules at 0 K.", "surface_energy_J_per_m2": {"r²SCAN+rVV10": 0.13, "r²SCAN": -0.005, "PBEsol": -0.036, "LDA": -0.227, "one-shot HSE06": -0.009}, "the_compound's_usual_phase": "wurtzite (P6₃mc)", "the_film's_energy_over_that_phase's_crystal_and_the_gases_meV_per_cation": {"r²SCAN+rVV10": 168.8, "r²SCAN": 202.5, "PBEsol": 220.6, "LDA": 180.3, "one-shot HSE06": 255.2}, "its_own_crystal's_part_of_that_meV_per_cation": {"r²SCAN+rVV10": 148.0, "r²SCAN": 203.3, "PBEsol": 226.5, "LDA": 216.6, "one-shot HSE06": 256.7}, "coverage": "5.85 × (H2O taken up) per nm²", "energy_of_the_change_from_the_bare_film_eV": {"for": "each (H2O taken up)", "r²SCAN+rVV10": -2.017, "r²SCAN": -1.883, "PBEsol": -1.756, "LDA": -2.193, "one-shot HSE06": -1.754, "methods_agree_on_the_sign": "yes"}}, "r²SCAN+rVV10_stress": {"about": "The film's stress beyond its crystal's, as the mean of its two faces. It's positive where a face would shrink, and x is along the cell's first axis.", "surface_stress_N_per_m": {"xx": -1.98, "yy": -1.21, "xy": 0.15}}, "levels_eV": {"the_top's_vacuum_over_the_bottom's": {"r²SCAN+rVV10": 0.0, "r²SCAN": 0.0, "PBEsol": 0.0, "LDA": 0.0}, "about_the_edges": "Against the vacuum beside each face. The film's own edges are its last filled and first empty levels, wherever in the film they lie. The crystal's edges are those of the bulk, placed by the mean potential at the middle layers' cations, so they leave out surface states and confinement.", "the_film's_own_edges": {"r²SCAN+rVV10": {"top": {"ionisation_energy": 4.55, "electron_affinity": 2.72}, "bottom": {"ionisation_energy": 4.55, "electron_affinity": 2.72}, "gap": 1.83}, "one-shot HSE06": {"top": {"ionisation_energy": 5.56, "electron_affinity": 2.49}, "bottom": {"ionisation_energy": 5.57, "electron_affinity": 2.5}, "gap": 3.07}}, "the_crystal's_edges": {"r²SCAN+rVV10": {"top": {"ionisation_energy": 4.51, "electron_affinity": 2.95}, "bottom": {"ionisation_energy": 4.51, "electron_affinity": 2.96}, "gap": 1.56}, "one-shot HSE06": {"top": {"ionisation_energy": 5.52, "electron_affinity": 2.74}, "bottom": {"ionisation_energy": 5.53, "electron_affinity": 2.75}, "gap": 2.78}}, "change_in_the_crystal's_ionisation_energy_from_the_bare_film_as_the_faces'_mean": {"r²SCAN+rVV10": -1.1, "one-shot HSE06": -1.1, "methods_agree_on_the_sign": "yes"}}, "r²SCAN+rVV10_structure": {"about": "Coordinations are Hoppe's effective ones, with their weighted bond lengths. An anion's charge is Bader's, with its hydrogens'. A face's anions are those down to 1.2 Å under its outer layer of cations.", "space_group_within_0.05_A": "P1", "its_cut_leaves_two_like_faces": true, "the_crystal": {"coordination": 6.0, "bond_A": 2.13, "bader_charge_e": 1.32, "anions": ["4 O on 6 cations at 2.13 Å, -1.32 e"]}, "layers_of_cations_from_the_top": {"coordination": [4.4, 5.8, 6.0, 6.0, 6.0, 6.0, 6.0, 6.0, 5.8, 4.4], "bond_A": [2.015, 2.109, 2.126, 2.129, 2.13, 2.13, 2.129, 2.126, 2.11, 2.016], "bader_charge_e": [1.31, 1.33, 1.32, 1.32, 1.32, 1.32, 1.32, 1.32, 1.33, 1.31]}, "spacings_between_them_A": [1.625, 1.47, 1.526, 1.494, 1.516, 1.493, 1.528, 1.469, 1.626], "their_changes_from_the_crystal's_percent": [7.9, -2.4, 1.4, -0.8, 0.7, -0.9, 1.5, -2.5, 8.0], "each_face's_anions_and_any_foreign_ones_inside": {"top": ["1 O on 4 cations at 1.97 Å, -1.27 e", "3 OH on 2 cations at 2.01 Å, -0.68 e", "1 OH on 3 cations at 2.06 Å, -0.66 e", "2 OH on 4 cations at 2.16 Å, -0.68 e"], "bottom": ["1 O on 4 cations at 1.97 Å, -1.27 e", "3 OH on 2 cations at 2.01 Å, -0.68 e", "1 OH on 3 cations at 2.06 Å, -0.66 e", "2 OH on 4 cations at 2.16 Å, -0.68 e"]}, "cell_A": [[6.024, 0.0, 0.0], [0.0, 8.519, 0.0], [0.0, 0.0, 32.1]], "fractional_positions": {"H": "0.0739 0.2743 0.7817; 0.5689 0.2397 0.7805; 0.0468 0.8177 0.7747; 0.1535 0.5236 0.7385; 0.2012 0.0217 0.7358; 0.6882 0.4751 0.7342; 0.4372 0.2251 0.2659; 0.9512 0.7718 0.2642; 0.9032 0.2736 0.2615; 0.7966 0.5677 0.2253; 0.3174 0.9902 0.2196; 0.8239 0.0244 0.2183", "O": "0.0859 0.2064 0.7579; 0.0384 0.7333 0.7548; 0.5826 0.2920 0.7541; 0.2289 0.5019 0.7124; 0.7283 0.5354 0.7094; 0.2511 0.9891 0.7084; 0.7508 0.9843 0.7063; 0.9816 0.2518 0.6667; 0.4846 0.2565 0.6641; 0.4891 0.7491 0.6640; 0.9980 0.7430 0.6618; 0.2492 0.0019 0.6183; 0.2484 0.4983 0.6181; 0.7500 0.5003 0.6168; 0.7480 0.0006 0.6155; 0.0004 0.2506 0.5712; 0.4994 0.7498 0.5706; 0.5008 0.2506 0.5706; 0.9998 0.7508 0.5696; 0.2492 0.0011 0.5237; 0.2488 0.5003 0.5236; 0.7496 0.5005 0.5236; 0.7492 0.0007 0.5226; 0.4990 0.7506 0.4771; 0.4989 0.2508 0.4767; 0.9988 0.2505 0.4767; 0.9997 0.7508 0.4760; 0.7496 0.5007 0.4303; 0.2506 0.0008 0.4297; 0.2493 0.4998 0.4296; 0.7502 0.0009 0.4286; 0.4976 0.7507 0.3845; 0.4995 0.2504 0.3834; 0.9982 0.2485 0.3820; 0.9989 0.7520 0.3817; 0.7475 0.4931 0.3382; 0.2385 0.4992 0.3361; 0.2343 0.0065 0.3360; 0.7314 0.0020 0.3332; 0.5003 0.7342 0.2937; 0.0007 0.7392 0.2916; 0.4777 0.2855 0.2906; 0.9784 0.2521 0.2877; 0.3315 0.0422 0.2460; 0.7882 0.4833 0.2451; 0.8355 0.9563 0.2421", "Zn": "0.8196 0.1994 0.7205; 0.3147 0.2692 0.7164; 0.7817 0.7626 0.7129; 0.2492 0.7515 0.7066; 0.9918 0.4927 0.6648; 0.5085 0.0044 0.6646; 0.9990 0.0002 0.6626; 0.5062 0.5029 0.6621; 0.7452 0.2499 0.6189; 0.2441 0.2501 0.6187; 0.7482 0.7515 0.6171; 0.2483 0.7498 0.6162; 0.9994 0.5001 0.5706; 0.4984 0.4987 0.5702; 0.4983 0.0019 0.5702; 0.9991 0.0017 0.5698; 0.2496 0.2506 0.5240; 0.7491 0.2505 0.5239; 0.7491 0.7509 0.5234; 0.2495 0.7511 0.5232; 0.9989 0.5004 0.4769; 0.4994 0.5003 0.4767; 0.4995 0.0013 0.4761; 0.9992 0.0013 0.4760; 0.2482 0.2488 0.4301; 0.7491 0.7518 0.4301; 0.2481 0.7520 0.4297; 0.7492 0.2502 0.4297; 0.9979 0.4996 0.3839; 0.4978 0.5013 0.3830; 0.9937 0.0004 0.3813; 0.4949 0.0002 0.3811; 0.2558 0.2531 0.3379; 0.7485 0.7502 0.3374; 0.2581 0.7543 0.3355; 0.7414 0.2429 0.3353; 0.9988 0.5016 0.2934; 0.5314 0.5126 0.2870; 0.0635 0.0192 0.2838; 0.5690 0.9493 0.2794"}}, "run_times": ["a crystal's r²SCAN+rVV10 relaxation in VASP, with steps from PET-MAD, 2 runs (2 to 4 atoms): 198 to 283 s each on 8 vCPUs (AMD EPYC).", "a search of the faces with the learned potential PET-MAD, 5 runs (20 to 98 atoms): 39 to 490 s each on 16 vCPUs (AMD EPYC, Intel Xeon).", "a film's r²SCAN+rVV10 relaxation in VASP, with steps from PET-MAD (20 atoms): 386 s on 16 vCPUs (Intel Xeon).", "a film's r²SCAN+rVV10 relaxation in VASP, with steps from PET-MAD, 8 runs (98 atoms): 1,900 to 3,825 s each on 32 vCPUs (AMD EPYC, Intel Xeon).", "relaxations with the learned potential PET-MAD, 2 runs (98 atoms): 46 s each on 8 vCPUs (AMD EPYC).", "a film's single points in VASP, in r²SCAN+rVV10, r²SCAN, PBEsol and the LDA, with Bader's charges by critic2 (98 atoms): 3,964 s on 32 vCPUs (Intel Xeon).", "a film's one-shot HSE06 single point in VASP, after one in r²SCAN+rVV10 (98 atoms): 2,754 s on 32 vCPUs (AMD EPYC).", "a crystal's single points in VASP, in r²SCAN+rVV10, r²SCAN, PBEsol and the LDA, with Bader's charges by critic2, 4 runs (2 to 8 atoms): 131 to 330 s each on 8 vCPUs (AMD EPYC).", "a crystal's one-shot HSE06 single point in VASP, after one in r²SCAN+rVV10 (8 atoms): 331 s on 16 vCPUs (Intel Xeon).", "a crystal's one-shot HSE06 single point in VASP, after one in r²SCAN+rVV10, 3 runs (2 to 4 atoms): 216 to 370 s each on 8 vCPUs (AMD EPYC, Intel Xeon).", "a film's single points in VASP, in r²SCAN+rVV10, r²SCAN, PBEsol and the LDA, with Bader's charges by critic2 (20 atoms): 539 s on 16 vCPUs (AMD EPYC).", "a film's one-shot HSE06 single point in VASP, after one in r²SCAN+rVV10 (20 atoms): 597 s on 16 vCPUs (AMD EPYC).", "a molecule's r²SCAN+rVV10 relaxation in VASP, and its single points in the other functionals (3 atoms): 457 s on 16 vCPUs (AMD EPYC)."]}